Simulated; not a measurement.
{"formula": "Ti2CrIr2CuAl2", "space_group": "P-4m2", "property": "magnetic ground state among collinear orders", "method": {"name": "r²SCAN", "program": "dft", "known_error": "On metals of V to Ni other than oxides and halides in our tests, it told rightly whether a magnet has a net moment or is an antiferromagnet in 82 of 96, made strong magnets' net moments 14% too large on average, and gave moments to 13 of 22 that have no magnetic order. Its competing phases and elements may have used any of our builds. Put on one zero, their energies agreed within 0.13 meV per atom in nine of ten, but about one magnetic run in fifty ended in another state."}, "notes": ["The moments are spins alone, and a site's is that within a sphere whose radius is about 0.4 of its atom's shortest bond.", "A label such as Ir1 counts that element's sites, in the structure's order.", "The values with spin–orbit coupling rest on a further run, with no atom moved and the spins started along c. All the others leave it out.", "Plain r²SCAN's moments in the antiferromagnetic metals that we tested were about right where the measured ones are large, but 1 to 2 μB too high where those are about 2 μB or less. Plain r²SCAN also gives moments, small or large, to many metals that have no magnetic order."], "caution": "Some of these results are doubtful; see the notes after them.", "values": {"magnetic_order": "antiferromagnetic", "kind_of_order_is_decided_in_this_method": true, "net_moment_μB_per_formula_unit": 0.0, "site_moments_μB": {"Ti": [0.19, -0.19, 0.14, -0.14, 0.0], "Cr": [2.55, -2.55], "Ir1": [0.04, -0.04, 0.0]}, "with_spin_orbit": {"sizes_of_spin_moments_μB": {"Ti": {"from": 0.0, "to": 0.19}, "Cr": 2.54}}, "without_it_on_the_same_k_points": {"sizes_of_spin_moments_μB": {"Ti": {"from": 0.0, "to": 0.19}, "Cr": 2.55}}, "list_of_orders": [{"order": "spins opposed in none of the Cr–Cr pairs at 4.28 Å, none at 6.06 Å and all at 6.08 Å", "energy_meV_per_magnetic_atom": -11.0}, {"order": "the ground state's order (spins opposed in 1/4 of the Cr–Cr pairs at 4.28 Å, half at 6.06 Å and all at 6.08 Å)", "energy_meV_per_magnetic_atom": -9.2}, {"order": "spins opposed in half of the Cr–Cr pairs at 4.28 Å, all at 6.06 Å and all at 6.08 Å", "energy_meV_per_magnetic_atom": -6.1}, {"order": "parallel spins", "energy_meV_per_magnetic_atom": 0}, {"order": "spins opposed in all of the Cr–Cr pairs at 4.28 Å, none at 6.06 Å and all at 6.08 Å", "energy_meV_per_magnetic_atom": 17.5}]}, "structure": {"cell": {"a": 4.288, "c": 6.089}, "sites": [["Ti", "2g", 0, 0.5, 0.252], ["Cr", "1a", 0, 0, 0], ["Ir", "1b", 0.5, 0.5, 0], ["Ir", "1d", 0, 0, 0.5], ["Cu", "1c", 0.5, 0.5, 0.5], ["Al", "2g", 0, 0.5, 0.7422]], "relaxed_in": "r²SCAN", "starting_structure": "a calculated one from the Open Quantum Materials Database"}, "ground_state": {"method": "r²SCAN", "program": "dft", "energy_above_hull_meV_per_atom": 0}, "notes_on_the_results": {"notes": ["By their coarse meshes of k-points, the list's energies can be several meV off.", "Spins are opposed in 1/4 of the Cr–Cr pairs at 4.29 Å and in half at 6.06 Å. The spins form (102) layers 2.5 Å apart, two up and two down.", "This is the lowest state found from eight collinear starts. The list's distances and energies, per Cr, are from rougher runs with fewer k-points, on the structure relaxed from parallel spins. With the two compared states relaxed and with the full k-points, this state lies 16.5 meV per Cr below parallel spins. The order that is lowest in the list has no final run to set against this one, so the pattern of the opposed spins is in doubt. The list leaves out further states, from +12.1 up.", "In its magnetic order, a distortion shifts atoms by up to 0.02 Å, which is averaged out in the structure that is given."]}}